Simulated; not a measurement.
{"material": "A free film of polar orthorhombic (Pca2₁) HfO2 with (111) faces, 4 layers of cations thick, at its crystal's own lattice, with 1 × (F⁻ added on the polarisation's positive face and O replaced by F on its negative one) in the cell", "series": ["A free film of polar orthorhombic (Pca2₁) HfO2 with (111) faces, at its crystal's own lattice, with 1 × (F⁻ added on the polarisation's positive face and O replaced by F on its negative one) in the cell. What changes is the thickness.", "A free film of polar orthorhombic (Pca2₁) HfO2 with (111) faces, 4 layers of cations thick, at its crystal's own lattice. What changes is what cancels the polarisation's bound charge.", "A free film of a compound in the phase polar orthorhombic (Pca2₁) with (111) faces, 4 layers of cations thick, at its crystal's own lattice, with 1 × (F⁻ added on the polarisation's positive face and O replaced by F on its negative one) in the cell. What changes is the compound."], "method": "Plane-wave PAW DFT in VASP 6.6.1, with static nuclei and a 600 eV cutoff, on a neutral periodic film of Hf16O31F2 with 14 Å of vacuum and a dipole correction. It was cut from the crystal's r²SCAN+rVV10 structure (indexed on a cell of 5.225, 5.015 and 5.038 Å at 90.0°, 90.0° and 90.0°), with a face of 7.108 × 7.242 Å at 60.8°. Energies are on a 1×2 k-mesh that is shifted off Γ. Levels are on a 2×2 one with Γ, which can miss a band's edge, and so are HSE06's energies, as differences from r²SCAN+rVV10's. One-shot HSE06 is HSE06's energy and levels on r²SCAN+rVV10's orbitals, without self-consistency. There is no vibrational energy, substrate or electrode. The learned potential PET-MAD, with an electrostatic term of ours, relaxed 768 arrangements of a face on 1 cut of the crystal, with the inside held, and then 34 whole films. It also relaxed 1 start made from the forms that like films take at another thickness or strain, in a smaller cell or in a like compound. With steps from PET-MAD, r²SCAN+rVV10 relaxed 2 structures, and this is the lowest that keeps the phase. The others ended +0.22 eV from it. No larger cell was searched, and no other phase unless this film or a like one fell into it. Every atom was free, with no symmetry. The other functionals' values are single points on that structure and on its crystal's. By our own marks, a film keeps its phase if at most a twentieth of its middle layers' bonds break, as few are new, and as vectors they lie within 0.35 Å of the crystal's on average. A bond that moves by over 1.2 Å counts as broken.", "known_errors": ["We have no measured energy for this sort of ending.", "The crystals' ionisation energies in HSE06, one-shot or self-consistent, against 9 from photoemission on oxides and GaN: 7% off on average (our mark is 10%), and 3 are too large in size; the changes between them are 71% off (mark 50%), and 24 of 27 go the right way. This missed our marks.", "A search with twice the effort, from another seed, found a lower form, by over 0.02 J/m², in 3 of 34 films with an ending or moved ions that keep their phase. The largest gain was 0.09 J/m², or 8% of their mean surface energy.", "The records give the forms so found, but a film with no such start may have missed as much.", "In PBEsol, Quantum ESPRESSO's energies for each area differ from VASP's by 1.1% on average, in 82 of our bare films.", "On average over the 348 of our bare HfO2 films that had both, one-shot HSE06 differs from self-consistent HSE06 by 0.3% in the energy for each area, +0.05 eV (+0.6%) in the ionisation energy and +0.13 eV (+2.5%) in the gap.", "Another code, our DFT code, with its own PAW files, puts the polar, antipolar and tetragonal crystals' r²SCAN+rVV10 energies over the monoclinic's within 2.1 meV per cation of VASP's, and within 3.5%."], "thickness_at_the_crystal's_density_nm": 1.18, "r²SCAN+rVV10_phase": "Of the 81 bonds that its middle has as cut, it has broken 0, and it has made 0 new. As vectors they lie 0.06 Å from the crystal's. The coordination there is 6.8. So it keeps its phase.", "energies": {"about": "The film's energy over that of its crystal and the gases, for the area of its two faces, so it's their mean. The cell takes up 2 HF and gives off 1 H2O, as free molecules at 0 K.", "surface_energy_J_per_m2": {"r²SCAN+rVV10": 1.118, "r²SCAN": 0.88, "PBEsol": 0.846, "LDA": 1.038, "one-shot HSE06": 0.786, "HSE06": 0.782, "spread_as_percent_of_the_main_value": 30}, "the_compound's_usual_phase": "monoclinic (P2₁/c)", "the_film's_energy_over_that_phase's_crystal_and_the_gases_meV_per_cation": {"r²SCAN+rVV10": 436.8, "r²SCAN": 370.1, "PBEsol": 356.6, "LDA": 412.5, "one-shot HSE06": 347.4, "HSE06": 346.6}, "its_own_crystal's_part_of_that_meV_per_cation": {"r²SCAN+rVV10": 44.8, "r²SCAN": 61.7, "PBEsol": 60.0, "LDA": 48.6, "one-shot HSE06": 71.9, "HSE06": 72.4}, "energy_of_the_change_from_the_bare_film_eV": {"for": "each pair of charges", "r²SCAN+rVV10": -3.389, "r²SCAN": -3.281, "PBEsol": -3.025, "LDA": -3.331, "one-shot HSE06": -3.019, "HSE06": -3.01, "methods_agree_on_the_sign": "yes"}}, "r²SCAN+rVV10_stress": {"about": "The film's stress beyond its crystal's, as the mean of its two faces. It's positive where a face would shrink, and x is along the cell's first axis.", "surface_stress_N_per_m": {"xx": 4.17, "yy": 3.29, "xy": 0.07}}, "r²SCAN+rVV10_polarisation": {"the_crystal's_bound_charge_by_formal_charges": "0.91 e on each face of the cell (33 μC/cm²), positive on the bottom", "opposite_charge_of_the_moved_ions_e": 1, "cations'_mean_shift_against_the_anions_along_x_y_and_the_normal_A": {"in_the_crystal": [0.204, -0.114, -0.168], "in_the_film's_middle": [0.2, -0.111, -0.179]}, "about_that_shift": "The film's is the crystal's, plus the mean change in each middle cation's offset from the centre of the 8 anions that are its nearest in the unstrained crystal.", "that_shift_in_the_middle_along_the_crystal's_as_percent_of_it": 101}, "levels_eV": {"the_top's_vacuum_over_the_bottom's": {"r²SCAN+rVV10": -0.59, "r²SCAN": -0.59, "PBEsol": -0.53, "LDA": -0.51, "HSE06": -0.66}, "about_the_edges": "Against the vacuum beside each face. The film's own edges are its last filled and first empty levels, wherever in the film they lie. The crystal's edges are those of the bulk, placed by the mean potential at the middle layers' cations, so they leave out surface states and confinement.", "the_film's_own_edges": {"r²SCAN+rVV10": {"top": {"ionisation_energy": 7.03, "electron_affinity": 2.34}, "bottom": {"ionisation_energy": 7.62, "electron_affinity": 2.92}, "gap": 4.69}, "one-shot HSE06": {"top": {"ionisation_energy": 7.78, "electron_affinity": 1.86}, "bottom": {"ionisation_energy": 8.37, "electron_affinity": 2.45}, "gap": 5.93}, "HSE06": {"top": {"ionisation_energy": 7.7, "electron_affinity": 1.89}, "bottom": {"ionisation_energy": 8.36, "electron_affinity": 2.56}, "gap": 5.8}}, "the_crystal's_edges": {"r²SCAN+rVV10": {"top": {"ionisation_energy": 7.34, "electron_affinity": 2.36}, "bottom": {"ionisation_energy": 7.92, "electron_affinity": 2.95}, "gap": 4.98}, "one-shot HSE06": {"top": {"ionisation_energy": 8.09, "electron_affinity": 1.86}, "bottom": {"ionisation_energy": 8.68, "electron_affinity": 2.45}, "gap": 6.23}, "HSE06": {"top": {"ionisation_energy": 8.04, "electron_affinity": 1.9}, "bottom": {"ionisation_energy": 8.7, "electron_affinity": 2.56}, "gap": 6.14}}, "change_in_the_crystal's_ionisation_energy_from_the_bare_film_as_the_faces'_mean": {"r²SCAN+rVV10": 0.23, "one-shot HSE06": 0.23, "HSE06": 0.26, "methods_agree_on_the_sign": "yes"}}, "r²SCAN+rVV10_structure": {"about": "Coordinations are Hoppe's effective ones, with their weighted bond lengths. An anion's charge is Bader's, with its hydrogens'. A face's anions are those down to 1.2 Å under its outer layer of cations.", "space_group_within_0.05_A": "P1", "its_cut_leaves_two_like_faces": false, "the_crystal": {"coordination": 6.8, "bond_A": 2.131, "bader_charge_e": 2.67, "anions": ["4 O on 3 cations at 2.10 Å, -1.32 e", "4 O on 4 cations at 2.17 Å, -1.34 e"]}, "layers_of_cations_from_the_top": {"coordination": [5.9, 6.8, 6.8, 5.8], "bond_A": [2.106, 2.13, 2.129, 2.111], "bader_charge_e": [2.65, 2.67, 2.66, 2.65]}, "spacings_between_them_A": [2.927, 2.942, 2.942], "their_changes_from_the_crystal's_percent": [-0.4, 0.1, 0.1], "each_face's_anions_and_any_foreign_ones_inside": {"top": ["1 F on 2 cations at 2.16 Å, -0.78 e", "1 O on 2 cations at 1.99 Å, -1.27 e", "4 O on 3 cations at 2.14 Å, -1.33 e", "2 O on 4 cations at 2.17 Å, -1.33 e"], "bottom": ["1 F on 1 cation at 1.94 Å, -0.72 e", "1 O on 2 cations at 1.98 Å, -1.24 e", "4 O on 3 cations at 2.15 Å, -1.33 e", "2 O on 4 cations at 2.17 Å, -1.35 e"]}, "cell_A": [[7.108, 0.0, 0.0], [3.538, 6.319, 0.0], [0.0, 0.0, 25.6]], "fractional_positions": {"F": "0.9098 0.9464 0.7269; 0.5115 0.7158 0.2731", "O": "0.3954 0.6445 0.7146; 0.9658 0.5466 0.7070; 0.4531 0.0174 0.7050; 0.8016 0.3203 0.6882; 0.3261 0.3678 0.6571; 0.7883 0.8654 0.6436; 0.1646 0.9533 0.6431; 0.5882 0.6335 0.6121; 0.0541 0.3328 0.6004; 0.6447 0.2269 0.5959; 0.1310 0.6757 0.5911; 0.4588 0.0210 0.5712; 0.9868 0.0460 0.5429; 0.4517 0.5423 0.5302; 0.8326 0.6340 0.5269; 0.2406 0.3160 0.4961; 0.7064 0.0266 0.4872; 0.3086 0.9083 0.4821; 0.7903 0.3620 0.4752; 0.1184 0.7040 0.4582; 0.6486 0.7289 0.4268; 0.1090 0.2223 0.4143; 0.4893 0.3201 0.4116; 0.8912 0.0005 0.3848; 0.3580 0.7163 0.3734; 0.9720 0.5870 0.3662; 0.4463 0.0455 0.3614; 0.7716 0.3939 0.3343; 0.3059 0.4036 0.3072; 0.7728 0.9087 0.3009; 0.1088 0.0274 0.3000", "Hf": "0.6371 0.6799 0.6864; 0.6421 0.1549 0.6766; 0.1297 0.6987 0.6764; 0.1280 0.2295 0.6757; 0.3205 0.3572 0.5691; 0.3063 0.8462 0.5679; 0.8007 0.8963 0.5630; 0.7864 0.3895 0.5578; 0.9815 0.0372 0.4563; 0.9689 0.5287 0.4501; 0.4566 0.5861 0.4475; 0.4493 0.0697 0.4442; 0.6415 0.7284 0.3386; 0.6214 0.2105 0.3364; 0.1225 0.2632 0.3352; 0.0997 0.7757 0.3283"}}, "run_times": ["a crystal's r²SCAN+rVV10 relaxation in VASP, with steps from PET-MAD (12 atoms): 430 s on 8 vCPUs (AMD EPYC).", "a search of the faces with the learned potential PET-MAD, 5 runs (48 to 49 atoms): 298 to 784 s each on 16 vCPUs (AMD EPYC, Intel Xeon).", "a film's r²SCAN+rVV10 relaxation in VASP, with steps from PET-MAD, 4 runs (48 to 49 atoms): 459 to 567 s each on 16 vCPUs (AMD EPYC, Intel Xeon).", "relaxations with the learned potential PET-MAD, 3 runs (48 to 49 atoms): 29 to 40 s each on 8 vCPUs (AMD EPYC, Intel Xeon).", "a film's single points in VASP, in r²SCAN+rVV10, r²SCAN, PBEsol and the LDA, with Bader's charges by critic2, 2 runs (48 to 49 atoms): 808 to 833 s each on 16 vCPUs (AMD EPYC).", "a film's one-shot HSE06 single point in VASP, after one in r²SCAN+rVV10, 2 runs (48 to 49 atoms): 678 to 739 s each on 16 vCPUs (AMD EPYC).", "a film's HSE06 single point in VASP, after one in r²SCAN+rVV10, 2 runs (48 to 49 atoms): 3,039 to 5,741 s each on 32 vCPUs (Intel Xeon).", "a crystal's single points in VASP, in r²SCAN+rVV10, r²SCAN, PBEsol and the LDA, with Bader's charges by critic2, 2 runs (12 atoms): 207 to 257 s each on 8 vCPUs (AMD EPYC).", "a crystal's one-shot HSE06 single point in VASP, after one in r²SCAN+rVV10, 3 runs (12 atoms): 124 to 188 s each on 8 vCPUs (AMD EPYC).", "a crystal's HSE06 single point in VASP, after one in r²SCAN+rVV10, 3 runs (12 atoms): 583 to 1,121 s each on 32 vCPUs (AMD EPYC).", "a crystal's r²SCAN+rVV10 relaxation in VASP, with steps from PET-MAD (12 atoms): 473 s on 16 vCPUs (AMD EPYC).", "a crystal's single points in VASP, in r²SCAN+rVV10, r²SCAN, PBEsol and the LDA, with Bader's charges by critic2 (12 atoms): 176 s on 16 vCPUs (AMD EPYC).", "a molecule's r²SCAN+rVV10 relaxation in VASP, and its single points in the other functionals, 2 runs (2 to 3 atoms): 457 to 496 s each on 16 vCPUs (AMD EPYC)."]}